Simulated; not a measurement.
{"formula": "AlWO4", "space_group": "C2/m", "property": "core-level binding energy in X-ray photoemission", "of": {"line": "W 4f7/2"}, "method": {"name": "HSE06 without the valence electrons' spin–orbit coupling, with a core electron taken out of one atom in a supercell of 72 atoms, and the valence electrons relaxed (ΔSCF)", "program": "dft", "known_error": "In our tests without moments, this calculation in HSE06 put 15 measured lines of elements past Ti too low by 0.4 to 2.8 eV, so only differences between one element's crystals should be set against measurements."}, "notes": ["The hole leaves the supercell charged. The DFT code adds 0.44 eV for its periodic images, with the electrons' permittivity of 4.1 to 6.8 that it gives in r²SCAN.", "Counted from the valence band's top, an energy tells as much of that top as of the atom's charge, and a spectrum that is counted from the Fermi level would lie higher.", "The energies are the calculation's own, with no measured line to set their scale. In the supercell, the DFT code's search for a lower state of the electrons was off. Satellites, vibrations and surfaces are left out.", "The remaining notes are on the crystal's structure and ground state.", "In our tests on oxides, the gap in r²SCAN with a U missed measured ones by 0.5 eV on average, and was about as often too wide as too narrow."], "caution": "The crystal's structure or ground state is in some doubt; see the notes after the results.", "structure": {"cell": {"a": 9.114, "b": 5.726, "c": 4.563, "beta": 92.34}, "sites": [["Al", "4i", 0.2393, 0, 0.5107], ["W", "4g", 0, 0.272, 0], ["O", "4i", 0.0972, 0, 0.8008], ["O", "4i", 0.3849, 0, 0.2219], ["O", "8j", 0.1506, 0.2544, 0.3028]], "relaxed_in": "r²SCAN+U (U = 3 eV on W)", "starting_structure": "a measured one from the Crystallography Open Database"}, "values": {"binding_energy_from_the_valence_band_top_eV": 32.97, "counted_from": "the valence band's top"}, "ground_state": {"method": "r²SCAN+U", "program": "dft", "energy_above_hull_meV_per_atom": 0, "magnetic_order": "none"}, "notes_on_the_results": {"notes": ["The same calculation in plain r²SCAN gives 33.83 eV. Part of that difference is the core's own, and alike in all of the element's crystals.", "The remaining notes are on the crystal's structure and ground state.", "One compound that might be among its lowest competing phases, W₈O₂₁ (from the Materials Project, space group Pbam, with 116 atoms in its primitive cell), went uncalculated, so the energy above the hull may be too low."]}, "run_times": {"this_property": ["HSE06 single point (12 atoms, 36 k-points): 6 s on 16 vCPUs (AMD EPYC).", "r²SCAN DFPT permittivity and Born charges with their ground state (12 atoms, 160 k-points, further k-points of its own for the field's response): 14 s on 16 vCPUs (AMD EPYC).", "pydefect, image-charge correction: 2 s on 4 vCPUs (Intel Xeon).", "HSE06 ΔSCF core-level binding energy from a ground state and a spin-polarised core-hole run (72 atoms, 6 k-points): 18 min on 16 vCPUs (AMD EPYC).", "r²SCAN+U single point (12 atoms, 36 k-points): 6 s on 4 vCPUs (AMD EPYC).", "r²SCAN single point (12 atoms, 36 k-points): 5 s on 4 vCPUs (AMD EPYC).", "r²SCAN ΔSCF core-level binding energy from a ground state and a spin-polarised core-hole run (72 atoms, 6 k-points): 44 s on 16 vCPUs (AMD EPYC).", "Together these used 5.1 vCPU-hours."]}}